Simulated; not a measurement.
{"material": "Pt5AgSi", "structure_type": "space group P4/mmm", "space_group": "P4/mmm (123)", "method": "Plane-wave PAW DFT, on a perfect, fully ordered crystal. r²SCAN, PBEsol and RPBE each relaxed it at 0 K within its space group, and searched its primitive cell for a lower electronic or magnetic state. Each keeps its own lattice. The main method is r²SCAN, whose lattice and moments any further method takes, with no such search. Spin–orbit coupling is left out unless it's named. The linearised Boltzmann equation was solved with harmonic phonons and their couplings from density-functional perturbation theory. It leaves out thermal expansion, anharmonicity, defects, and scattering by other electrons or by spins. A mean resistivity is that of the mean conductivity. A mean free path is the Fermi surface's ρλ over the resistivity, unless it's weighted by the current.", "lab_check": "This method missed its lab check. At room temperature the main method differed from the measured phonon-limited resistivities of 10 compounds by a factor of 1.6 on average (7 too low). Studies of one compound can differ by 70%. It differed from 16 less certain values, most of which include defects' resistance, by a factor of 1.9 on average (15 too low).", "conventional_cell_by_method": {"r²SCAN": {"a_A": 3.9267, "c_A": 7.0984}, "PBEsol": {"a_A": 3.9126, "c_A": 7.0244}, "RPBE": {"a_A": 3.9879, "c_A": 7.1805}}, "primitive_cell_in_r²SCAN": {"vectors_A": [[3.9267, 0.0, 0.0], [0.0, 3.9267, 0.0], [0.0, 0.0, 7.0984]], "fractional_sites": [["Pt", 0.0, 0.0, 0.0], ["Pt", 0.0, 0.5, 0.2959], ["Pt", 0.5, 0.0, 0.2959], ["Pt", 0.0, 0.5, 0.7041], ["Pt", 0.5, 0.0, 0.7041], ["Ag", 0.5, 0.5, 0.0], ["Si", 0.0, 0.0, 0.5]]}, "by_method": {"r²SCAN": {"resistivity_uohm_cm": {"295 K": {"along a": 12.5, "along c": 14.9, "mean": 13.2}, "373 K": {"along a": 16.0, "along c": 19.1, "mean": 16.9}, "673 K": {"along a": 28.7, "along c": 34.2, "mean": 30.3}}, "at_295_K": {"mean_free_path_nm": {"along a": 6.78, "along c": 5.39}, "current_weighted_mean_free_path_nm": {"along a": 8.85, "along c": 6.28}}, "on_the_0_K_Fermi_surface": {"electron_phonon_coupling": 0.433, "transport_coupling": {"along a": 0.415, "along c": 0.446}, "log_mean_phonon_meV": 10.7, "squared_plasma_energy_eV2": {"along a": 37.3, "along c": 34.6}}}, "PBEsol": {"resistivity_uohm_cm": {"295 K": {"along a": 11.6, "along c": 14.8, "mean": 12.5}, "373 K": {"along a": 14.8, "along c": 19.0, "mean": 16.0}, "673 K": {"along a": 26.9, "along c": 34.1, "mean": 28.9}}, "at_295_K": {"mean_free_path_nm": {"along a": 6.92, "along c": 5.5}, "current_weighted_mean_free_path_nm": {"along a": 8.94, "along c": 6.41}}, "on_the_0_K_Fermi_surface": {"electron_phonon_coupling": 0.396, "transport_coupling": {"along a": 0.384, "along c": 0.412}, "log_mean_phonon_meV": 11.2, "squared_plasma_energy_eV2": {"along a": 37.1, "along c": 31.7}}}, "RPBE": {"resistivity_uohm_cm": {"295 K": {"along a": 14.0, "along c": 17.6, "mean": 15.1}, "373 K": {"along a": 17.9, "along c": 22.4, "mean": 19.2}, "673 K": {"along a": 31.9, "along c": 39.7, "mean": 34.1}}, "at_295_K": {"mean_free_path_nm": {"along a": 6.09, "along c": 4.86}, "current_weighted_mean_free_path_nm": {"along a": 7.95, "along c": 5.7}}, "on_the_0_K_Fermi_surface": {"electron_phonon_coupling": 0.426, "transport_coupling": {"along a": 0.413, "along c": 0.441}, "log_mean_phonon_meV": 10.0, "squared_plasma_energy_eV2": {"along a": 33.0, "along c": 29.1}}}, "r²SCAN with spin–orbit coupling": {"resistivity_uohm_cm": {"295 K": {"along a": 14.9, "along c": 25.2, "mean": 17.2}, "373 K": {"along a": 19.4, "along c": 32.1, "mean": 22.4}, "673 K": {"along a": 37.1, "along c": 57.1, "mean": 42.0}}, "at_295_K": {"mean_free_path_nm": {"along a": 6.96, "along c": 5.55}, "current_weighted_mean_free_path_nm": {"along a": 8.64, "along c": 6.94}}, "on_the_0_K_Fermi_surface": {"electron_phonon_coupling": 0.334, "transport_coupling": {"along a": 0.326, "along c": 0.336}, "log_mean_phonon_meV": 10.9, "squared_plasma_energy_eV2": {"along a": 26.3, "along c": 15.2}}}}, "mean_resistivity_at_295_K": {"range_across_methods_as_percent_of_their_mean": 33.0, "over_copper's_in_the_same_functional": {"r²SCAN": 7.96, "PBEsol": 7.71, "RPBE": 8.07, "r²SCAN with spin–orbit coupling": 10.4}}, "convergence_in_r²SCAN_at_295_K": {"meshes": {"electrons": [16, 16, 8], "phonons": [4, 4, 2], "scattering": [16, 16, 8]}, "compared_with": "only a scattering mesh of half the divisions", "largest_change_of_the_resistivity_along_an_axis_percent": -0.6}, "run_times": ["r²SCAN relaxation of the crystal, with a search for lower electronic states, in the DFT code (7 atoms): 74 s on 32 vCPUs (AMD EPYC).", "PBEsol relaxation of the crystal, with a search for lower electronic states, in the DFT code (7 atoms): 121 s on 32 vCPUs (Intel Xeon).", "RPBE relaxation of the crystal, with a search for lower electronic states, in the DFT code (7 atoms): 36 s on 32 vCPUs (AMD EPYC).", "r²SCAN phonons and phonon-limited resistivity, in the DFT code, 2 runs (7 atoms): 1,467 to 2,831 s each on 32 vCPUs (AMD EPYC).", "PBEsol phonons and phonon-limited resistivity, in the DFT code, 2 runs (7 atoms): 777 to 1,284 s each on 32 vCPUs (AMD EPYC 9755, Intel Xeon).", "RPBE phonons and phonon-limited resistivity, in the DFT code, 2 runs (7 atoms): 609 to 1,376 s each on 32 vCPUs (AMD EPYC, AMD EPYC 9755).", "r²SCAN with spin–orbit coupling phonons and phonon-limited resistivity, in the DFT code, 2 runs (7 atoms): 12,401 to 23,032 s each on 32 vCPUs (AMD EPYC, Intel Xeon)."]}